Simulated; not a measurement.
{"formula": "Ca2In3Ga", "space_group": "Pmm2", "property": "relaxed structure and formation energy", "method": {"name": "r²SCAN", "program": "dft", "known_error": "On alloys and other crystals with few anions or none in our tests, it missed measured formation enthalpies by 0.05 eV per atom and volumes by 1.5% on average. Its competing phases and elements may have used any of our builds. Put on one zero, their energies agreed within 0.13 meV per atom in nine of ten, but about one magnetic run in fifty ended in another state."}, "notes": ["A learned potential took the relaxation's first steps, and DFT finished it. No distortion of lower symmetry was looked for, except any that an order of spins or orbitals brings, so the crystal may be unstable against one.", "The hull is built from a list of measured and predicted phases of these elements, in the same method. Most of those were relaxed by a learned potential and then loosely by DFT, which in a few left the potential's cell as it was.", "The states at the Fermi level are averaged over about 0.1 eV.", "A label such as Ca1 counts that element's sites, in the structure's order.", "The formation energy is relative to fcc Ca, tetragonal In and α-Ga.", "Our list of phases has no other structure of this formula, so none was compared."], "values": {"formation_energy_eV_per_atom": -0.488, "energy_above_hull_meV_per_atom": 108, "cohesive_energy_eV_per_atom": 2.85, "band_gap_eV": 0.0, "states_at_fermi_level_per_eV_per_atom": 0.42, "unenhanced_sommerfeld_coefficient_mJ_per_K2_per_mol_of_atoms": 0.99, "density_g_per_cm3": 5.28, "volume_Å3_per_atom": 25.89, "magnetic_order": "none", "dimensions_of_bonding": 3, "is_polar": true, "nearest_neighbours_Å": {"In–Ga": 2.69, "In–In": 2.81, "Ca–In": 3.28, "Ca–Ga": 3.32}, "neighbours": {"Ca1": "8 In (2 at 3.28, 4 at 3.37 and 2 at 3.44 Å), 4 Ga at 3.37 Å and 2 Ca at 3.91 Å", "Ca2": "2 Ga at 3.32 Å, 10 In (4 at 3.38, 4 at 3.42 and 2 at 3.52 Å) and 2 Ca at 3.91 Å", "In1": "2 Ga at 2.73 Å, 1 In at 2.84 Å and 6 Ca (2 at 3.28 and 4 at 3.38 Å)", "In2": "3 In (2 at 2.81 and 1 at 2.84 Å) and 6 Ca (4 at 3.42 and 2 at 3.44 Å)", "In3": "1 Ga at 2.69 Å, 2 In at 2.81 Å and 6 Ca (4 at 3.37 and 2 at 3.52 Å)", "Ga": "3 In (1 at 2.69 and 2 at 2.73 Å) and 6 Ca (2 at 3.32 and 4 at 3.37 Å)"}, "shortest_distances_of_other_pairs_Å": {"Ga–Ga": 3.91}, "lowest_mixture_of_other_formulas": [{"formula": "CaIn2", "space_group": "P6_3/mmc", "share_of_atoms": 0.75, "formation_energy_eV_per_atom": -0.594, "structure_is_from": "the Materials Project"}, {"formula": "CaGa2", "space_group": "P6_3/mmc", "share_of_atoms": 0.25, "formation_energy_eV_per_atom": -0.601, "structure_is_from": "the Materials Project"}], "energy_above_that_mixture_meV_per_atom": 108}, "structure": {"cell": {"a": 3.909, "b": 4.789, "c": 8.298}, "sites": [["Ca", "1a", 0, 0, 0], ["Ca", "1b", 0, 0.5, 0.4836], ["In", "1c", 0.5, 0, 0.3176], ["In", "1c", 0.5, 0, 0.6595], ["In", "1d", 0.5, 0.5, 0.8367], ["Ga", "1d", 0.5, 0.5, 0.1607]], "relaxed_in": "r²SCAN", "before_relaxation": {"source": "a calculated one from the Alexandria database", "space_group": "Pmm2", "cell": {"a": 3.725, "b": 4.903, "c": 8.579}, "sites": [["Ca", "1a", 0, 0, 0], ["Ca", "1b", 0, 0.5, 0.4852], ["In", "1c", 0.5, 0, 0.3188], ["In", "1c", 0.5, 0, 0.6589], ["In", "1d", 0.5, 0.5, 0.8371], ["Ga", "1d", 0.5, 0.5, 0.1603]]}}, "notes_on_the_results": {"notes": ["No lower state came from starting with parallel or opposed spins."]}, "run_times": {"relaxation_and_ground_state": ["The learned potential PET-MAD, first guess at the structure, which DFT may not use (6 atoms): 10 s on 4 vCPUs (Intel Xeon).", "r²SCAN single point, 9 runs: from 14 s (6 atoms, 210 k-points, light settings) to 43 s (12 atoms, 108 k-points, spin-polarised, light settings) on 4 vCPUs (Intel Xeon), summing to 4.1 min.", "r²SCAN single point, 2 runs (12 atoms, 108 k-points, spin-polarised, light settings): 16 to 17 s each on 16 vCPUs (Intel Xeon).", "r²SCAN relaxation (6 atoms, 252 k-points, 4 steps): 31 s on 4 vCPUs (Intel Xeon).", "r²SCAN relaxation (6 atoms, 550 k-points, 6 steps): 32 s on 16 vCPUs (Intel Xeon).", "r²SCAN single point with band energies (6 atoms, 280 k-points, bands at 254 k-points): 9 s on 16 vCPUs (Intel Xeon).", "Together these used 39 vCPU-minutes."]}}